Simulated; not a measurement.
{"subject": "A step of wet etching: the Si–Si bond of SiF₃–Si(SiH₃)(GeH₃)₂, attacked in water by HF₂⁻, with 3 further water molecules", "context": "The cluster is a free molecule that stands for one site of SiGe, with no lattice to hold it. The etchant is met in buffered and dilute HF. Clusters and etchants are crossed systematically, so this needn't be a workable etch, and one step's rate isn't a film's etch rate.", "cluster_smiles": "F[Si:1](F)(F)[Si:2]([SiH3])([GeH3])[GeH3]", "etchant_smiles": "[F-:3].F", "numbered_atoms": "1 is the centre, 2 leaves it, and 3 or an atom like it attacks. Protons on N, O, S and halogens are free to move, so the names are of the starting forms.", "total_charge": -1, "method": {"search": "A learned potential (OrbMol-v2), with a correction for the solvent that we fitted to DFT, searched at random for the complexes, intermediates and saddles, with protons passing directly or by way of the other molecules. It kept only paths on which the named etchant breaks the named bond, though a water may bind the centre too, and which leave the cluster's other bonds whole. So an attack by another of the molecules, on another bond or on a capping group may be faster. Most of that search ran on a quicker network that we taught to copy the potential, which then refined the lowest. All structures are closed shells, so no path by way of radicals, or of the solid's own electrons and holes, was searched.", "structures_and_vibrations": "B3LYP-D4 in PySCF, in a C-PCM continuum of water with SMD's radii (but at least 2 Å for metals), then converged the lowest candidates, followed each saddle downhill to both its ends by relaxations in short steps, and gave the vibrations, by differences of its forces. Its basis is def2-SVP on H to F, and def2-TZVP on heavier atoms without the main groups' f functions, with diffuse functions on N, chalcogens and halogens. Every structure, vibration and energy here is from DFT or beyond. ", "energies": "Final energies are single points by PySCF, in the def2-TZVPD basis with density fitting, in SMD's continuum of water at 25 °C, with SMD18's radii for Br and I and at least 2 Å for each metal. Elements past Kr have def2's scalar-relativistic core potentials, and there is no other relativity, no spin–orbit coupling and no counterpoise correction. The second continuum is C-PCM, with 1.2 times the van der Waals radii (1.32 Å for H, and at least 2.4 Å for metals) and no surface tensions. The values in a vacuum are on the same structures. There most ions with two or more negative charges don't bind their last electrons, which only the basis holds in. CCSD(T) is a composite estimate of its basis limit in a vacuum, with ωB97M-V's solvation energy added: Hartree–Fock in quadruple zeta, MP2's correlation extrapolated from triple and quadruple zeta (both by PySCF), and Psi4's DLPNO-CCSD(T) less its local MP2 in triple zeta, with its normal cut-offs, but for a tight one on pairs and looser ones on triples. The bases are jun-cc-pV(n+d)Z for H, B to F and Al to Cl, cc-pwCVnZ for the d block, and aug-cc-pwCVnZ less its highest diffuse shell for the heavier p block, with core potentials from Cu on. The d block's outer cores and the heavier p block's d shells are correlated, and other cores are frozen. On 14 small reactions of ours, the local approximation was 0.014 eV (0.6% of their mean size) from canonical CCSD(T) on average, and at most 0.04 eV (3%), and bound every complex a little too weakly.", "charges_and_bond_orders": "Charges, Wiberg's bond orders (both in intrinsic atomic orbitals) and frontier levels are ωB97M-V's in SMD. Atoms are numbered by their lines in that point's own structure, and angles are in degrees.", "free_energies": "A free energy adds to each method's energy the zero-point and thermal terms of a rigid rotor and harmonic oscillator, with Grimme's free-rotor entropy for soft modes, at 1 mol/L. Each state is the lowest arrangement that was found for it, with no symmetry number or entropy of conformers, so values are for one bond. Changes of conformer and of hydrogen bonds, the moves of protons away from an intermediate's centre or within the reactants' and products' complexes, and a metal's uptake of water are all taken to be fast.", "barriers_and_rates": "The barrier is the largest rise in free energy along the path, from the separate reactants, their complex, or any intermediate that is reached before that rise's top. B3LYP-D4, with estimated thermal terms, judges which minima off the path are so reached. But where such a minimum seemed deep enough to raise the barrier, and its way in lay within about 30 kJ/mol of that top, ωB97M-V at 25 °C settles it for all methods. Every method's barrier is along the path that is lowest by ωB97M-V, which needn't be its own lowest. Rates are Eyring's, with no tunnelling or recrossing. The continuum is that of pure water at 25 °C at every temperature, which is a rough stand-in for a hot or concentrated bath, and its own entropy is counted in the energy. Bringing molecules together costs a gas's entropy here, so a barrier from the separate reactants probably grows too fast with temperature, by roughly 15 kJ/mol in 100 K, and these rates give no reliable activation energy."}, "known_errors": "These calculations missed their check against measurements, in every method. On 31 measured rates of molecules in water, ωB97M-V's barriers are 13 kJ/mol (17%) off on average, which is over a hundredfold in rate. It orders 49 of 53 clearly different pairs of molecules' rates rightly, but its differences are about as far off as the measured ones are large. Against 19 etch rates of Si, Ge and their compounds, each taken as one site's barrier, it's 27 kJ/mol (30%) off, and orders only 16 of 21 clear pairs rightly, so it doesn't predict selectivities. Its 22 activation energies are 30 kJ/mol (51%) too low on average. No molecule tested an oxidation, fluoride's attack on Si, or any bond of Si or Ge but Si–O, and nothing tested HfO₂, ZrO₂, a low-k film or any III–V compound but AlN. For Si–Si and Si–H bonds, ωB97M-V's barriers are 4 kJ/mol (5%) off on average against five etch rates of silicon, in baths with no oxidant. In our own tests, three new searches in place of the one, with an earlier and less thorough way of following them up, moved 102 barriers by 4 kJ/mol (6%) on average, 13 of them by over 10, and by at most 26. Converging and vibrating the structures again in a triple-zeta basis on every atom moved 21 smaller cases' barriers by 1.2 kJ/mol (1.4%) on average, and by at most 4. The forces leave out the grid's response. Adding it, on a finer grid, moved 34 structures' free energies by 0.3 kJ/mol on average (0.4% of a typical barrier), and by at most 3.", "separate_reactants": {"about": "The zero of every level is the cluster alone at 1 mol/L, and the etchant together with its waters at 1 mol/L, each in the continuum. The etchant's waters are arranged as in a further search, for forms with fewer hydrogen bonds, whose softer vibrations lower the free energy. ", "cluster": {"centre": "Si2", "centre's_charge": 1.71, "centre's_neighbours": [{"atoms": "Si2–Si5", "group": "Si(Ge)(Ge)(Si), which leaves", "length_ang": 2.312, "bond_order": 0.93, "charge": -0.2}, {"atoms": "Si2–F1", "group": "F", "length_ang": 1.607, "bond_order": 0.65, "charge": -0.57, "hydrogen_bonds_accepted": 0, "angle_from_the_leaving_atom": 114}, {"atoms": "Si2–F3", "group": "F", "length_ang": 1.607, "bond_order": 0.65, "charge": -0.58, "hydrogen_bonds_accepted": 0, "angle_from_the_leaving_atom": 114}, {"atoms": "Si2–F4", "group": "F", "length_ang": 1.607, "bond_order": 0.65, "charge": -0.58, "hydrogen_bonds_accepted": 0, "angle_from_the_leaving_atom": 114}], "highest_filled_eV": -9.778, "lowest_empty_eV": 0.845, "imaginary_modes_counted_as_real_per_cm": ["30i"]}, "etchant_with_its_waters": {"molecules": "HF₂⁻ + 3 H₂O", "highest_filled_eV": -11.33, "imaginary_modes_counted_as_real_per_cm": ["52i"]}}, "mechanism": "associative: the centre takes a new group, and the bond breaks afterwards", "lowest_path_found": [{"point": "the reactants' complex", "molecules": "Ge₂Si₃H₉F₃ + HF₂⁻ + 3 H₂O", "free_energy_at_25_C_kJ_per_mol": {"ωB97M-V": 27.3, "PBE0-D3(BJ)": 35.4, "r²SCAN-D4": 25.3, "LC-ωPBE-D3(BJ)": 36.5, "ωB97M-V in C-PCM": 26.8}, "energy_without_thermal_terms_by_ωB97M-V_kJ_per_mol": -43.7, "centre": "Si2", "centre's_charge": 1.69, "centre's_neighbours": [{"atoms": "Si2–Si5", "group": "Si(Ge)(Ge)(Si), which leaves", "length_ang": 2.317, "bond_order": 0.92, "charge": -0.16}, {"atoms": "Si2–F1", "group": "F", "length_ang": 1.611, "bond_order": 0.64, "charge": -0.58, "hydrogen_bonds_accepted": 0, "angle_from_the_leaving_atom": 121}, {"atoms": "Si2–F3", "group": "F", "length_ang": 1.613, "bond_order": 0.63, "charge": -0.57, "hydrogen_bonds_accepted": 0, "angle_from_the_leaving_atom": 120}, {"atoms": "Si2–F4", "group": "F", "length_ang": 1.634, "bond_order": 0.6, "charge": -0.6, "hydrogen_bonds_accepted": 0, "angle_from_the_leaving_atom": 106}]}, {"point": "saddle 1", "what": "Between the two ends of its descents, Si2–F9 forms.", "unstable_mode_per_cm": "124i", "that_mode_mostly_changes": ["Si2–F9"], "free_energy_at_25_C_kJ_per_mol": {"ωB97M-V": 28.0, "PBE0-D3(BJ)": 36.9, "r²SCAN-D4": 26.3, "LC-ωPBE-D3(BJ)": 37.8, "ωB97M-V in C-PCM": 26.3}, "energy_without_thermal_terms_by_ωB97M-V_kJ_per_mol": -44.8, "centre": "Si2", "centre's_charge": 1.68, "centre's_neighbours": [{"atoms": "Si2–Si5", "group": "Si(Ge)(Ge)(Si), which leaves", "length_ang": 2.319, "bond_order": 0.92, "charge": -0.15}, {"atoms": "Si2–F1", "group": "F", "length_ang": 1.616, "bond_order": 0.63, "charge": -0.57, "hydrogen_bonds_accepted": 0, "angle_from_the_leaving_atom": 121}, {"atoms": "Si2–F3", "group": "F", "length_ang": 1.638, "bond_order": 0.59, "charge": -0.6, "hydrogen_bonds_accepted": 0, "angle_from_the_leaving_atom": 104}, {"atoms": "Si2–F4", "group": "F", "length_ang": 1.611, "bond_order": 0.64, "charge": -0.58, "hydrogen_bonds_accepted": 0, "angle_from_the_leaving_atom": 121}, {"atoms": "Si2–F9", "group": "F", "length_ang": 2.328, "bond_order": 0.17, "charge": -0.6, "hydrogen_bonds_accepted": 2, "angle_from_the_leaving_atom": 77}]}, {"point": "intermediate 1", "what": "an adduct", "molecules": "Ge₂Si₃H₉F₄⁻ + HF + 3 H₂O", "free_energy_at_25_C_kJ_per_mol": {"ωB97M-V": -4.2, "PBE0-D3(BJ)": -1.6, "r²SCAN-D4": -6.8, "LC-ωPBE-D3(BJ)": 0.1, "ωB97M-V in C-PCM": -7.9}, "energy_without_thermal_terms_by_ωB97M-V_kJ_per_mol": -82.6, "centre": "Si2", "centre's_charge": 1.72, "centre's_neighbours": [{"atoms": "Si2–Si5", "group": "Si(Ge)(Ge)(Si), which leaves", "length_ang": 2.345, "bond_order": 0.86, "charge": -0.2}, {"atoms": "Si2–F1", "group": "F", "length_ang": 1.64, "bond_order": 0.6, "charge": -0.6, "hydrogen_bonds_accepted": 0, "angle_from_the_leaving_atom": 124}, {"atoms": "Si2–F3", "group": "F", "length_ang": 1.657, "bond_order": 0.57, "charge": -0.58, "hydrogen_bonds_accepted": 1, "angle_from_the_leaving_atom": 124}, {"atoms": "Si2–F4", "group": "F", "length_ang": 1.704, "bond_order": 0.51, "charge": -0.64, "hydrogen_bonds_accepted": 0, "angle_from_the_leaving_atom": 92}, {"atoms": "Si2–F9", "group": "F", "length_ang": 1.739, "bond_order": 0.46, "charge": -0.62, "hydrogen_bonds_accepted": 1, "angle_from_the_leaving_atom": 91}]}, {"point": "saddle 2", "what": "Between the two ends of its descents, Si2–F9 forms and H26 moves from F9 to O13.", "unstable_mode_per_cm": "126i", "that_mode_mostly_changes": ["Si2–F9", "O13–H26"], "free_energy_at_25_C_kJ_per_mol": {"ωB97M-V": 12.8, "PBE0-D3(BJ)": 24.2, "r²SCAN-D4": 6.3, "LC-ωPBE-D3(BJ)": 25.7, "ωB97M-V in C-PCM": 9.9}, "energy_without_thermal_terms_by_ωB97M-V_kJ_per_mol": -69.3, "centre": "Si2", "centre's_charge": 1.72, "centre's_neighbours": [{"atoms": "Si2–Si5", "group": "Si(Ge)(Ge)(Si), which leaves", "length_ang": 2.369, "bond_order": 0.82, "charge": -0.15}, {"atoms": "Si2–F1", "group": "F", "length_ang": 1.683, "bond_order": 0.54, "charge": -0.59, "hydrogen_bonds_accepted": 1, "angle_from_the_leaving_atom": 159}, {"atoms": "Si2–F3", "group": "F", "length_ang": 1.695, "bond_order": 0.52, "charge": -0.64, "hydrogen_bonds_accepted": 0, "angle_from_the_leaving_atom": 91}, {"atoms": "Si2–F4", "group": "F", "length_ang": 1.658, "bond_order": 0.56, "charge": -0.62, "hydrogen_bonds_accepted": 0, "angle_from_the_leaving_atom": 104}, {"atoms": "Si2–F9", "group": "FH", "length_ang": 2.387, "bond_order": 0.14, "charge": -0.57, "hydrogen_bonds_accepted": 0, "angle_from_the_leaving_atom": 80}, {"atoms": "Si2–F10", "group": "F", "length_ang": 1.726, "bond_order": 0.48, "charge": -0.61, "hydrogen_bonds_accepted": 1, "angle_from_the_leaving_atom": 90}], "other_changing_bonds": [{"atoms": "F9–H26", "length_ang": 1.092, "bond_order": 0.46}, {"atoms": "O13–H26", "length_ang": 1.271, "bond_order": 0.37}]}, {"point": "intermediate 2", "what": "an adduct", "molecules": "Ge₂Si₃H₉F₅²⁻ + H₃O⁺ + 2 H₂O", "free_energy_at_25_C_kJ_per_mol": {"ωB97M-V": -4.0, "PBE0-D3(BJ)": 7.4, "r²SCAN-D4": -12.8, "LC-ωPBE-D3(BJ)": 9.9, "ωB97M-V in C-PCM": -1.1}, "energy_without_thermal_terms_by_ωB97M-V_kJ_per_mol": -96.8, "centre": "Si2", "centre's_charge": 1.75, "centre's_neighbours": [{"atoms": "Si2–Si5", "group": "Si(Ge)(Ge)(Si), which leaves", "length_ang": 2.411, "bond_order": 0.74, "charge": -0.18}, {"atoms": "Si2–F1", "group": "F", "length_ang": 1.729, "bond_order": 0.49, "charge": -0.61, "hydrogen_bonds_accepted": 1, "angle_from_the_leaving_atom": 176}, {"atoms": "Si2–F3", "group": "F", "length_ang": 1.707, "bond_order": 0.5, "charge": -0.65, "hydrogen_bonds_accepted": 0, "angle_from_the_leaving_atom": 93}, {"atoms": "Si2–F4", "group": "F", "length_ang": 1.705, "bond_order": 0.5, "charge": -0.65, "hydrogen_bonds_accepted": 0, "angle_from_the_leaving_atom": 94}, {"atoms": "Si2–F9", "group": "F", "length_ang": 1.78, "bond_order": 0.42, "charge": -0.6, "hydrogen_bonds_accepted": 1, "angle_from_the_leaving_atom": 88}, {"atoms": "Si2–F10", "group": "F", "length_ang": 1.748, "bond_order": 0.45, "charge": -0.62, "hydrogen_bonds_accepted": 1, "angle_from_the_leaving_atom": 90}]}, {"point": "saddle 3", "what": "Between the two ends of its descents, Si2–Si5 breaks.", "unstable_mode_per_cm": "21i", "that_mode_mostly_changes": ["Si2–Si5"], "free_energy_at_25_C_kJ_per_mol": {"ωB97M-V": 25.7, "PBE0-D3(BJ)": 34.0, "r²SCAN-D4": 16.6, "LC-ωPBE-D3(BJ)": 55.9, "ωB97M-V in C-PCM": 33.0}, "energy_without_thermal_terms_by_ωB97M-V_kJ_per_mol": -62.2, "centre": "Si2", "centre's_charge": 2.04, "centre's_neighbours": [{"atoms": "Si2–Si5", "group": "Si(Ge)(Ge)(Si), which leaves", "length_ang": 3.337, "bond_order": 0.14, "charge": -0.41}, {"atoms": "Si2–F1", "group": "F", "length_ang": 1.678, "bond_order": 0.53, "charge": -0.59, "hydrogen_bonds_accepted": 1, "angle_from_the_leaving_atom": 79}, {"atoms": "Si2–F3", "group": "F", "length_ang": 1.657, "bond_order": 0.56, "charge": -0.62, "hydrogen_bonds_accepted": 0, "angle_from_the_leaving_atom": 73}, {"atoms": "Si2–F4", "group": "F", "length_ang": 1.678, "bond_order": 0.54, "charge": -0.6, "hydrogen_bonds_accepted": 1, "angle_from_the_leaving_atom": 91}, {"atoms": "Si2–F9", "group": "F", "length_ang": 1.656, "bond_order": 0.57, "charge": -0.62, "hydrogen_bonds_accepted": 0, "angle_from_the_leaving_atom": 81}, {"atoms": "Si2–F10", "group": "F", "length_ang": 1.631, "bond_order": 0.59, "charge": -0.61, "hydrogen_bonds_accepted": 0, "angle_from_the_leaving_atom": 172}]}, {"point": "intermediate 3", "what": "an intermediate with the bond broken and a new group on the centre", "molecules": "SiF₅⁻ + Ge₂Si₂H₉⁻ + H₃O⁺ + 2 H₂O", "free_energy_at_25_C_kJ_per_mol": {"ωB97M-V": 4.8, "PBE0-D3(BJ)": 9.0, "r²SCAN-D4": -8.8, "LC-ωPBE-D3(BJ)": 29.9, "ωB97M-V in C-PCM": 1.6}, "energy_without_thermal_terms_by_ωB97M-V_kJ_per_mol": -73.4, "centre": "Si2", "centre's_charge": 2.1, "centre's_neighbours": [{"atoms": "Si2–Si5", "group": "Si(Ge)(Ge)(Si), which leaves", "length_ang": 4.635, "bond_order": 0, "charge": -0.37}, {"atoms": "Si2–F1", "group": "F", "length_ang": 1.707, "bond_order": 0.5, "charge": -0.6, "hydrogen_bonds_accepted": 1, "angle_from_the_leaving_atom": 76}, {"atoms": "Si2–F3", "group": "F", "length_ang": 1.623, "bond_order": 0.61, "charge": -0.59, "hydrogen_bonds_accepted": 0, "angle_from_the_leaving_atom": 60}, {"atoms": "Si2–F4", "group": "F", "length_ang": 1.634, "bond_order": 0.59, "charge": -0.58, "hydrogen_bonds_accepted": 1, "angle_from_the_leaving_atom": 62}, {"atoms": "Si2–F9", "group": "F", "length_ang": 1.665, "bond_order": 0.56, "charge": -0.63, "hydrogen_bonds_accepted": 0, "angle_from_the_leaving_atom": 103}, {"atoms": "Si2–F10", "group": "F", "length_ang": 1.624, "bond_order": 0.61, "charge": -0.6, "hydrogen_bonds_accepted": 0, "angle_from_the_leaving_atom": 165}], "imaginary_modes_counted_as_real_per_cm": ["18i"]}, {"point": "saddle 4", "what": "Between the two ends of its descents, Si2–O13 forms and H29 moves from O12 to O11.", "unstable_mode_per_cm": "72i", "that_mode_mostly_changes": ["Si2–O13"], "free_energy_at_25_C_kJ_per_mol": {"ωB97M-V": 25.9, "PBE0-D3(BJ)": 34.6, "r²SCAN-D4": 15.4, "LC-ωPBE-D3(BJ)": 58.2, "ωB97M-V in C-PCM": 29.3}, "energy_without_thermal_terms_by_ωB97M-V_kJ_per_mol": -59.4, "centre": "Si2", "centre's_charge": 2.09, "centre's_neighbours": [{"atoms": "Si2–Si5", "group": "Si(Ge)(Ge)(Si), which leaves", "length_ang": 4.989, "bond_order": 0, "charge": -0.42}, {"atoms": "Si2–F1", "group": "F", "length_ang": 1.637, "bond_order": 0.59, "charge": -0.61, "hydrogen_bonds_accepted": 0, "angle_from_the_leaving_atom": 51}, {"atoms": "Si2–F3", "group": "F", "length_ang": 1.669, "bond_order": 0.55, "charge": -0.63, "hydrogen_bonds_accepted": 0, "angle_from_the_leaving_atom": 117}, {"atoms": "Si2–F4", "group": "F", "length_ang": 1.623, "bond_order": 0.6, "charge": -0.6, "hydrogen_bonds_accepted": 0, "angle_from_the_leaving_atom": 139}, {"atoms": "Si2–F9", "group": "F", "length_ang": 1.64, "bond_order": 0.59, "charge": -0.61, "hydrogen_bonds_accepted": 0, "angle_from_the_leaving_atom": 96}, {"atoms": "Si2–F10", "group": "F", "length_ang": 1.697, "bond_order": 0.51, "charge": -0.6, "hydrogen_bonds_accepted": 1, "angle_from_the_leaving_atom": 54}, {"atoms": "Si2–O13", "group": "OH₂", "length_ang": 3.102, "bond_order": 0.04, "charge": -0.69, "hydrogen_bonds_accepted": 1, "angle_from_the_leaving_atom": 40}], "other_changing_bonds": [{"atoms": "O11–H29", "length_ang": 1.461, "bond_order": 0.23}, {"atoms": "O12–H29", "length_ang": 1.053, "bond_order": 0.6}]}, {"point": "intermediate 4", "what": "an intermediate with the bond broken and a new group on the centre", "molecules": "SiH₂OF₅⁻ + Ge₂Si₂H₉⁻ + H₃O⁺ + H₂O", "free_energy_at_25_C_kJ_per_mol": {"ωB97M-V": 10.7, "PBE0-D3(BJ)": 26.9, "r²SCAN-D4": 5.3, "LC-ωPBE-D3(BJ)": 41.5, "ωB97M-V in C-PCM": 29.1}, "energy_without_thermal_terms_by_ωB97M-V_kJ_per_mol": -87.8, "centre": "Si2", "centre's_charge": 2.01, "centre's_neighbours": [{"atoms": "Si2–Si5", "group": "Si(Ge)(Ge)(Si), which leaves", "length_ang": 4.509, "bond_order": 0, "charge": -0.42}, {"atoms": "Si2–F1", "group": "F", "length_ang": 1.685, "bond_order": 0.52, "charge": -0.65, "hydrogen_bonds_accepted": 0, "angle_from_the_leaving_atom": 110}, {"atoms": "Si2–F3", "group": "F", "length_ang": 1.68, "bond_order": 0.53, "charge": -0.65, "hydrogen_bonds_accepted": 0, "angle_from_the_leaving_atom": 117}, {"atoms": "Si2–F4", "group": "F", "length_ang": 1.674, "bond_order": 0.54, "charge": -0.64, "hydrogen_bonds_accepted": 0, "angle_from_the_leaving_atom": 140}, {"atoms": "Si2–F9", "group": "F", "length_ang": 1.755, "bond_order": 0.44, "charge": -0.58, "hydrogen_bonds_accepted": 1, "angle_from_the_leaving_atom": 60}, {"atoms": "Si2–F10", "group": "F", "length_ang": 1.677, "bond_order": 0.52, "charge": -0.65, "hydrogen_bonds_accepted": 0, "angle_from_the_leaving_atom": 63}, {"atoms": "Si2–O13", "group": "OH₂", "length_ang": 1.893, "bond_order": 0.4, "charge": -0.69, "hydrogen_bonds_accepted": 0, "angle_from_the_leaving_atom": 38}]}, {"point": "saddle 5", "what": "Between the two ends of its descents, H23 moves from O13 to Si5 and H27 moves from O11 to O13.", "unstable_mode_per_cm": "408i", "that_mode_mostly_changes": ["O13–H27", "O11–H27"], "free_energy_at_25_C_kJ_per_mol": {"ωB97M-V": 27.5, "PBE0-D3(BJ)": 38.4, "r²SCAN-D4": 11.2, "LC-ωPBE-D3(BJ)": 53.5, "ωB97M-V in C-PCM": 30.7}, "energy_without_thermal_terms_by_ωB97M-V_kJ_per_mol": -44.6, "centre": "Si2", "centre's_charge": 2.02, "centre's_neighbours": [{"atoms": "Si2–Si5", "group": "Si(Ge)(Ge)(Si), which leaves", "length_ang": 4.447, "bond_order": 0, "charge": -0.37}, {"atoms": "Si2–F1", "group": "F", "length_ang": 1.681, "bond_order": 0.53, "charge": -0.64, "hydrogen_bonds_accepted": 0, "angle_from_the_leaving_atom": 112}, {"atoms": "Si2–F3", "group": "F", "length_ang": 1.7, "bond_order": 0.51, "charge": -0.64, "hydrogen_bonds_accepted": 0, "angle_from_the_leaving_atom": 112}, {"atoms": "Si2–F4", "group": "F", "length_ang": 1.677, "bond_order": 0.53, "charge": -0.64, "hydrogen_bonds_accepted": 0, "angle_from_the_leaving_atom": 59}, {"atoms": "Si2–F9", "group": "F", "length_ang": 1.678, "bond_order": 0.53, "charge": -0.64, "hydrogen_bonds_accepted": 0, "angle_from_the_leaving_atom": 61}, {"atoms": "Si2–F10", "group": "F", "length_ang": 1.663, "bond_order": 0.55, "charge": -0.63, "hydrogen_bonds_accepted": 0, "angle_from_the_leaving_atom": 142}, {"atoms": "Si2–O13", "group": "OH₂", "length_ang": 2.038, "bond_order": 0.3, "charge": -0.62, "hydrogen_bonds_accepted": 1, "angle_from_the_leaving_atom": 38}], "other_changing_bonds": [{"atoms": "Si5–H23", "length_ang": 2.047, "bond_order": 0.29}, {"atoms": "O11–H27", "length_ang": 1.15, "bond_order": 0.47}, {"atoms": "O13–H23", "length_ang": 1.084, "bond_order": 0.58}, {"atoms": "O13–H27", "length_ang": 1.278, "bond_order": 0.35}]}, {"point": "the products' complex", "molecules": "SiH₂OF₅⁻ + Ge₂Si₂H₁₀ + 2 H₂O", "free_energy_at_25_C_kJ_per_mol": {"ωB97M-V": -131.0, "PBE0-D3(BJ)": -101.7, "r²SCAN-D4": -128.5, "LC-ωPBE-D3(BJ)": -110.6, "ωB97M-V in C-PCM": -126.7}, "energy_without_thermal_terms_by_ωB97M-V_kJ_per_mol": -215.6, "centre": "Si2", "centre's_charge": 2.01, "centre's_neighbours": [{"atoms": "Si2–Si5", "group": "SiH(Ge)(Ge)(Si), which leaves", "length_ang": 5.284, "bond_order": 0, "charge": 0.09}, {"atoms": "Si2–F1", "group": "F", "length_ang": 1.687, "bond_order": 0.52, "charge": -0.65, "hydrogen_bonds_accepted": 0}, {"atoms": "Si2–F3", "group": "F", "length_ang": 1.684, "bond_order": 0.52, "charge": -0.65, "hydrogen_bonds_accepted": 0}, {"atoms": "Si2–F4", "group": "F", "length_ang": 1.678, "bond_order": 0.54, "charge": -0.64, "hydrogen_bonds_accepted": 0}, {"atoms": "Si2–F9", "group": "F", "length_ang": 1.688, "bond_order": 0.52, "charge": -0.65, "hydrogen_bonds_accepted": 0}, {"atoms": "Si2–F10", "group": "F", "length_ang": 1.718, "bond_order": 0.48, "charge": -0.62, "hydrogen_bonds_accepted": 1}, {"atoms": "Si2–O13", "group": "OH₂", "length_ang": 1.908, "bond_order": 0.39, "charge": -0.69, "hydrogen_bonds_accepted": 0}]}], "barrier": {"at_25_C_kJ_per_mol": {"ωB97M-V": 31.7, "PBE0-D3(BJ)": 40.0, "r²SCAN-D4": 29.3, "LC-ωPBE-D3(BJ)": 58.2, "ωB97M-V in C-PCM": 40.9}, "range_over_the_methods_kJ_per_mol": 28.9, "that_range_as_percent_of_ωB97M-V's_barrier": 91, "by_ωB97M-V_it_runs": "from intermediate 1 to saddle 5", "its_parts_by_ωB97M-V_kJ_per_mol": {"energy_in_a_vacuum": 140.3, "the_continuum": -102.3, "zero_point_energy": -10.5, "thermal_enthalpy": -4.3, "minus_T_times_entropy": 8.6}, "the_same_rise_by_the_structures'_B3LYP-D4_kJ_per_mol": 55.8}, "rates": [{"celsius": 25, "barrier_by_ωB97M-V_kJ_per_mol": 31.7, "log10_of_the_rate_per_second_with_1_mol_per_L_of_etchant": {"ωB97M-V": 7.2, "PBE0-D3(BJ)": 5.8, "r²SCAN-D4": 7.7, "LC-ωPBE-D3(BJ)": 2.6, "ωB97M-V in C-PCM": 5.6}}, {"celsius": 80, "barrier_by_ωB97M-V_kJ_per_mol": 40.8, "log10_of_the_rate_per_second_with_1_mol_per_L_of_etchant": {"ωB97M-V": 6.8, "PBE0-D3(BJ)": 5.2, "r²SCAN-D4": 7.2, "LC-ωPBE-D3(BJ)": 2.2, "ωB97M-V in C-PCM": 5.9}}], "other_minima": [{"point": "intermediate 5", "what": "an adduct", "molecules": "Ge₂Si₃H₁₁OF₄⁻ + HF + 2 H₂O", "free_energy_at_25_C_kJ_per_mol": {"ωB97M-V": 8.2, "PBE0-D3(BJ)": 18.2, "r²SCAN-D4": 0.9, "LC-ωPBE-D3(BJ)": 18.4, "ωB97M-V in C-PCM": 4.6}, "energy_without_thermal_terms_by_ωB97M-V_kJ_per_mol": -79.5, "centre": "Si2", "centre's_charge": 1.71, "centre's_neighbours": [{"atoms": "Si2–Si5", "group": "Si(Ge)(Ge)(Si), which leaves", "length_ang": 2.381, "bond_order": 0.79, "charge": -0.17}, {"atoms": "Si2–F1", "group": "F", "length_ang": 1.723, "bond_order": 0.47, "charge": -0.61, "hydrogen_bonds_accepted": 1, "angle_from_the_leaving_atom": 95}, {"atoms": "Si2–F3", "group": "F", "length_ang": 1.7, "bond_order": 0.51, "charge": -0.64, "hydrogen_bonds_accepted": 0, "angle_from_the_leaving_atom": 97}, {"atoms": "Si2–F4", "group": "F", "length_ang": 1.696, "bond_order": 0.51, "charge": -0.64, "hydrogen_bonds_accepted": 0, "angle_from_the_leaving_atom": 96}, {"atoms": "Si2–F9", "group": "F", "length_ang": 1.729, "bond_order": 0.47, "charge": -0.62, "hydrogen_bonds_accepted": 1, "angle_from_the_leaving_atom": 93}, {"atoms": "Si2–O12", "group": "OH₂", "length_ang": 1.976, "bond_order": 0.36, "charge": -0.68, "hydrogen_bonds_accepted": 0, "angle_from_the_leaving_atom": 178}]}], "net_reaction": {"about": "That bond's reaction with the neutral reagent, between separate molecules in the continuum with no explicit water, each at 1 mol/L but for water, which is pure. Against eight measured equilibria, ωB97M-V's net reactions are 28 kJ/mol (109%) too favourable for the four in which HF replaces a borate's OH, and 6 (47%) off on average for the rest. Against the NBS tables (Wagman et al., J. Phys. Chem. Ref. Data 11, Suppl. 2, 1982), ωB97M-V in SMD hydrates a lone HF 14 kJ/mol (43%) too weakly, and a water 4 kJ/mol (16%) too strongly, which by itself makes the side with HF too high.", "smiles": "F + F[Si](F)(F)[Si]([SiH3])([GeH3])[GeH3] >> F[Si](F)(F)F + [SiH3][SiH]([GeH3])[GeH3]", "free_energy_at_25_C_kJ_per_mol": {"ωB97M-V": -115.7, "PBE0-D3(BJ)": -97.6, "r²SCAN-D4": -117.4, "LC-ωPBE-D3(BJ)": -99.4, "CCSD(T)": -119.9, "ωB97M-V in C-PCM": -121.8}, "energy_without_thermal_terms_by_ωB97M-V_kJ_per_mol": -102.6}, "other_saddles_or_held_points": {"about": "These are the structures' own B3LYP-D4 energies, with no thermal terms, above the reactants' complex. None is on the paths above.", "list": [{"between": ["intermediate 5", "intermediate 1"], "is_a_saddle": true, "energy_kJ_per_mol": -12.9, "changing_bonds_ang": ["Si–O 2.56"]}, {"between": ["the products' complex", "an intermediate with the bond broken and a new group on the centre"], "is_a_saddle": true, "energy_kJ_per_mol": 28.9, "changing_bonds_ang": ["F–H 1.02", "F–H 2.71", "O–H 1.04", "O–H 1.49"]}, {"between": ["intermediate 5", "an intermediate with the bond broken and a new group on the centre"], "is_a_saddle": true, "energy_kJ_per_mol": 32.3, "changing_bonds_ang": ["Si–Si 3.66"]}, {"between": ["the products' complex", "intermediate 2"], "is_a_saddle": true, "energy_kJ_per_mol": 34.5, "changing_bonds_ang": ["Si–Si 3.10", "Si–H 2.32"]}, {"between": ["the products' complex", "intermediate 5"], "is_a_saddle": true, "energy_kJ_per_mol": 39.2, "changing_bonds_ang": ["Si–Si 3.53", "Si–H 3.28", "F–H 1.06", "O–H 1.40", "O–H 1.31", "O–H 1.08"]}]}, "starts_in_the_search": 8373, "doubts": ["Some of these results are doubtful; see the notes after them."], "series": ["SiF₃ bound to a larger piece of Si or SiGe, in which what changes is the group that leaves", "SiF₃–Si(SiH₃)(GeH₃)₂ with each etchant"], "structures_ang": {"the separate cluster": ["F -1.769 -1.882 -1.899", "Si -1.074 -0.434 -1.874", "F -0.157 -0.409 -3.194", "F -2.270 0.589 -2.202", "Si 0.058 0.033 0.086", "Si 0.587 2.317 -0.001", "Ge 2.007 -1.364 0.106", "Ge -1.454 -0.488 1.874", "H 1.434 2.602 -1.187", "H 1.330 2.685 1.231", "H -0.657 3.124 -0.083", "H 2.781 -1.103 1.412", "H 2.906 -1.032 -1.099", "H 1.586 -2.843 0.046", "H -1.766 -1.995 1.861", "H -0.783 -0.113 3.208", "H -2.760 0.312 1.714"], "the reactants' complex": ["F 0.401 -2.418 0.629", "Si -0.767 -1.414 0.155", "F -0.711 -1.318 -1.454", "F -2.049 -2.417 0.305", "Si -1.288 0.462 1.412", "Si 0.494 0.864 2.878", "Ge -1.606 2.288 -0.106", "Ge -3.325 0.012 2.587", "F 1.145 0.009 -0.091", "F 3.262 -0.939 0.160", "O 1.341 -1.191 -3.707", "O 3.516 -2.286 -2.306", "O 1.280 1.245 -2.432", "H 1.424 1.876 2.318", "H 1.242 -0.391 3.146", "H -0.025 1.376 4.175", "H -0.282 3.043 -0.326", "H -2.644 3.269 0.477", "H -2.124 1.780 -1.466", "H -4.479 -0.259 1.600", "H -3.175 -1.219 3.506", "H -3.707 1.225 3.460", "H 2.324 -0.528 0.070", "H 1.307 -0.278 -3.327", "H 0.571 -1.629 -3.312", "H 3.470 -1.841 -1.438", "H 2.758 -1.913 -2.811", "H 0.459 1.739 -2.573", "H 1.189 0.854 -1.529"], "saddle 1": ["F -1.267 1.489 -1.111", "Si -0.883 1.077 0.404", "F -2.051 1.926 1.177", "F 0.391 1.951 0.862", "Si -1.166 -1.103 1.143", "Si 0.922 -1.999 1.708", "Ge -2.179 -2.312 -0.656", "Ge -2.648 -1.055 3.022", "F 0.792 -0.067 -0.739", "F 0.824 -0.122 -3.073", "O 2.949 3.235 -1.551", "O 3.271 0.770 -0.211", "O 0.668 2.655 -3.130", "H 0.755 -2.982 2.813", "H 1.539 -2.701 0.555", "H 1.841 -0.931 2.179", "H -3.501 -1.636 -1.074", "H -1.239 -2.365 -1.876", "H -2.487 -3.753 -0.202", "H -4.021 -0.477 2.621", "H -2.862 -2.482 3.569", "H -2.068 -0.184 4.156", "H 0.750 1.688 -3.254", "H 0.792 -0.121 -2.048", "H 3.098 2.398 -1.059", "H 2.352 0.435 -0.341", "H 3.362 0.874 0.748", "H -0.090 2.739 -2.529", "H 2.156 3.054 -2.102"], "intermediate 1": ["F 2.862 0.805 2.088", "Si 1.800 0.203 0.993", "F 2.306 0.449 -0.566", "F 2.608 -1.296 0.996", "Si -0.231 -0.812 1.580", "Si -1.663 0.685 2.668", "Ge 0.138 -2.727 2.963", "Ge -1.346 -1.584 -0.394", "F 1.029 1.761 0.926", "F 1.098 3.169 -4.589", "O -0.216 1.537 -3.377", "O 1.356 -0.657 -2.954", "O -0.819 2.544 -0.930", "H -2.154 1.734 1.734", "H -0.974 1.361 3.801", "H -2.850 -0.025 3.218", "H 0.834 -3.857 2.174", "H -1.198 -3.284 3.505", "H 1.028 -2.381 4.177", "H -1.738 -0.417 -1.323", "H -0.446 -2.553 -1.192", "H -2.635 -2.345 -0.014", "H 0.554 2.484 -4.070", "H 0.316 0.713 -3.235", "H -0.438 1.876 -2.470", "H 0.834 -1.447 -2.742", "H 1.758 -0.395 -2.104", "H -0.158 2.267 -0.260", "H -1.659 2.188 -0.602"], "saddle 2": ["F -0.160 1.662 2.274", "Si -0.858 1.089 0.854", "F -2.124 0.463 1.791", "F -1.653 2.479 0.428", "Si -1.359 -0.411 -0.909", "Si -2.724 -2.194 -0.255", "Ge 0.530 -1.337 -2.046", "Ge -2.591 0.754 -2.602", "F 0.312 -0.854 1.599", "F 0.606 1.536 0.058", "O 3.171 0.731 -0.380", "O 2.303 1.548 3.496", "O 2.640 -0.584 1.898", "H -2.973 -3.136 -1.383", "H -4.054 -1.718 0.219", "H -2.115 -2.986 0.849", "H 0.088 -2.330 -3.148", "H 1.477 -2.107 -1.099", "H 1.374 -0.244 -2.743", "H -2.951 -0.147 -3.809", "H -3.921 1.322 -2.053", "H -1.788 1.953 -3.162", "H 3.221 0.183 -1.179", "H 2.844 2.320 3.269", "H 2.247 1.058 -0.360", "H 1.391 -0.748 1.729", "H 1.431 1.716 3.082", "H 2.675 0.177 2.541", "H 2.963 -0.195 1.039"], "intermediate 2": ["F -0.124 1.760 2.338", "Si -0.724 0.893 0.969", "F -2.044 0.357 1.910", "F -1.585 2.278 0.471", "Si -1.406 -0.423 -0.933", "Si -2.767 -2.249 -0.391", "Ge 0.438 -1.373 -2.129", "Ge -2.634 0.792 -2.590", "F 0.211 -0.510 1.539", "F 0.682 1.445 0.089", "O 3.171 0.562 -0.286", "O 2.313 1.652 3.444", "O 2.698 -0.420 2.018", "H -3.083 -3.123 -1.559", "H -4.075 -1.816 0.179", "H -2.124 -3.125 0.631", "H 0.020 -2.360 -3.250", "H 1.391 -2.162 -1.195", "H 1.309 -0.290 -2.814", "H -3.033 -0.051 -3.829", "H -3.953 1.374 -2.021", "H -1.826 1.999 -3.130", "H 3.210 -0.104 -0.992", "H 2.840 2.427 3.190", "H 2.250 0.913 -0.313", "H 1.713 -0.578 1.854", "H 1.413 1.808 3.069", "H 2.686 0.413 2.631", "H 3.030 -0.089 1.099"], "saddle 3": ["F 2.592 0.596 0.671", "Si 2.792 0.167 -0.940", "F 2.418 1.726 -1.358", "F 2.704 -1.434 -0.445", "Si -0.529 0.439 -0.748", "Si -1.300 1.575 -2.656", "Ge -2.682 -0.486 -0.131", "Ge -0.653 2.298 0.781", "F 2.415 -0.326 -2.475", "F 4.416 0.268 -1.045", "O 0.353 -2.795 -0.302", "O 1.138 -0.424 2.753", "O -0.243 -2.427 2.110", "H -1.616 0.633 -3.777", "H -0.272 2.508 -3.213", "H -2.534 2.410 -2.495", "H -2.674 -1.135 1.291", "H -3.143 -1.644 -1.064", "H -3.900 0.487 -0.083", "H -0.570 1.859 2.276", "H -1.950 3.161 0.720", "H 0.507 3.320 0.617", "H 0.328 -1.588 2.386", "H 0.010 -2.643 1.108", "H 1.324 -2.684 -0.346", "H 0.046 -1.914 -0.632", "H 0.526 0.316 2.916", "H -1.177 -2.135 2.092", "H 1.674 -0.127 1.985"], "intermediate 3": ["F 2.591 0.570 2.192", "Si 1.907 -0.848 2.853", "F 0.637 0.027 3.359", "F 1.929 -1.512 1.360", "Si -1.270 0.592 -0.200", "Si -3.369 1.583 0.151", "Ge -1.521 0.030 -2.529", "Ge -1.738 -1.593 0.698", "F 1.241 -2.241 3.477", "F 3.211 -1.000 3.809", "O 1.471 2.011 0.276", "O 2.018 -1.360 -1.495", "O 2.669 1.245 -1.836", "H -4.546 0.779 -0.302", "H -3.620 1.874 1.597", "H -3.493 2.900 -0.546", "H -2.898 -0.552 -2.962", "H -1.277 1.237 -3.479", "H -0.488 -1.043 -2.988", "H -0.687 -2.653 0.269", "H -3.110 -2.196 0.274", "H -1.749 -1.631 2.250", "H 2.226 1.583 -2.631", "H 1.918 1.527 1.018", "H 0.489 1.542 0.169", "H 1.903 -1.426 -0.530", "H 1.125 -1.475 -1.861", "H 1.981 1.755 -0.592", "H 2.450 0.275 -1.800"], "saddle 4": ["F -1.742 1.266 2.529", "Si -1.919 -0.252 3.118", "F -1.363 0.283 4.598", "F -3.454 -0.462 3.599", "Si 0.579 1.241 -0.936", "Si -1.501 1.669 -1.947", "Ge 1.051 -0.741 -2.239", "Ge 1.868 2.770 -2.287", "F -1.086 -1.647 3.339", "F -2.222 -0.764 1.528", "O -0.850 -2.784 0.346", "O 1.420 -2.223 1.266", "O 0.999 0.089 2.120", "H -2.054 3.008 -1.566", "H -2.541 0.683 -1.515", "H -1.554 1.650 -3.446", "H 2.261 -1.562 -1.691", "H -0.125 -1.769 -2.232", "H 1.368 -0.558 -3.756", "H 3.404 2.570 -2.127", "H 1.631 2.719 -3.828", "H 1.633 4.261 -1.904", "H 0.884 0.612 1.270", "H -0.826 -2.590 -0.608", "H -1.423 -2.086 0.736", "H 1.302 -1.247 1.659", "H 2.042 -2.158 0.517", "H 1.732 0.513 2.595", "H 0.485 -2.491 0.862"], "intermediate 4": ["F -1.142 -3.286 1.679", "Si -1.926 -1.834 2.023", "F -3.414 -2.510 1.633", "F -2.084 -2.188 3.651", "Si -0.356 1.417 -0.680", "Si -0.891 3.438 -1.750", "Ge 1.509 0.812 -2.096", "Ge 1.002 2.341 1.087", "F -0.352 -1.119 2.326", "F -2.602 -0.308 2.180", "O 1.645 -1.615 0.899", "O 0.439 -2.629 -1.105", "O -1.681 -1.409 0.194", "H 0.250 4.376 -2.000", "H -1.513 3.218 -3.094", "H -1.896 4.242 -0.986", "H 1.136 -0.265 -3.162", "H 2.203 1.940 -2.918", "H 2.672 0.152 -1.295", "H 0.170 2.869 2.294", "H 1.949 3.527 0.727", "H 1.950 1.271 1.706", "H -1.396 -0.455 -0.034", "H 1.241 -2.030 0.044", "H 0.859 -1.383 1.507", "H 0.548 -3.587 -1.223", "H 0.634 -2.224 -1.968", "H -1.041 -1.984 -0.290", "H 2.087 -0.779 0.649"], "saddle 5": ["F -1.189 2.244 -2.827", "Si 0.364 1.658 -2.564", "F 0.845 3.226 -2.118", "F 1.839 1.080 -2.014", "Si 0.551 -1.152 0.878", "Si 2.122 -2.708 0.094", "Ge 0.876 -1.409 3.247", "Ge -1.436 -2.486 0.614", "F -0.192 0.086 -2.761", "F 0.854 1.831 -4.144", "O 0.476 3.464 0.547", "O -2.786 1.098 -0.299", "O -0.236 1.466 -0.626", "H 1.977 -2.943 -1.376", "H 3.528 -2.235 0.284", "H 2.078 -4.068 0.719", "H 0.875 -2.870 3.784", "H 2.224 -0.805 3.734", "H -0.213 -0.676 4.080", "H -1.713 -2.844 -0.874", "H -2.712 -1.713 1.069", "H -1.511 -3.843 1.374", "H 0.156 0.597 -0.110", "H -0.272 3.950 0.942", "H 0.786 3.992 -0.218", "H -2.888 0.265 0.194", "H 0.098 2.497 0.051", "H -1.248 1.354 -0.544", "H -3.252 0.947 -1.137"], "the products' complex": ["F 3.509 -0.123 -0.207", "Si 2.960 -1.702 -0.433", "F 2.236 -3.184 -0.775", "F 4.076 -2.363 0.631", "Si -1.180 1.364 0.742", "Si -2.035 2.463 2.627", "Ge -2.877 1.205 -0.935", "Ge 0.693 2.574 -0.117", "F 3.995 -1.885 -1.753", "F 1.830 -1.468 0.840", "O -0.527 -2.815 0.964", "O -0.668 -2.062 -1.654", "O 1.676 -0.952 -1.629", "H -1.003 2.583 3.692", "H -3.202 1.730 3.187", "H -2.481 3.832 2.253", "H -2.351 0.472 -2.189", "H -3.334 2.614 -1.366", "H -4.108 0.435 -0.412", "H 1.856 2.617 0.896", "H 0.281 4.023 -0.448", "H 1.219 1.935 -1.423", "H 1.566 0.010 -1.540", "H -0.361 -3.766 1.053", "H 0.361 -2.396 1.013", "H -1.366 -1.402 -1.786", "H 0.746 -1.367 -1.645", "H -0.747 -0.003 1.131", "H -0.763 -2.371 -0.717"], "intermediate 5": ["F 1.577 -0.618 0.586", "Si 1.135 0.813 -0.265", "F 0.941 2.373 -0.911", "F 2.346 0.486 -1.406", "Si -0.626 -0.214 -1.496", "Si 0.085 -1.044 -3.565", "Ge -2.424 1.292 -1.964", "Ge -1.633 -2.065 -0.362", "F 0.091 1.248 1.043", "F 2.587 1.118 3.414", "O -1.151 -0.066 3.058", "O 2.572 1.641 0.809", "O 1.389 -0.922 3.239", "H 1.139 -2.086 -3.401", "H 0.666 0.036 -4.412", "H -1.019 -1.666 -4.351", "H -1.974 2.465 -2.869", "H -2.985 1.921 -0.666", "H -3.617 0.612 -2.680", "H -2.604 -2.861 -1.269", "H -0.582 -3.075 0.157", "H -2.463 -1.616 0.866", "H 0.422 -0.699 3.339", "H -1.735 -0.749 2.690", "H -0.835 0.434 2.274", "H 2.563 1.480 1.790", "H 2.609 2.604 0.687", "H 1.482 -1.038 2.266", "H 2.043 0.195 3.399"]}, "notes_on_the_results": {"doubts": ["For saddle 3: the surface is so flat that the vibrations don't confirm it as a saddle."]}, "run_times": ["search by a learned potential (OrbMol-v2) plus a model of solvation (29 atoms): 715 s on 32 vCPUs (AMD EPYC).", "convergence of saddles, with the descents to their ends, by B3LYP-D4 in C-PCM water, in PySCF, 12 runs (29 atoms): 805 to 4,480 s each on 16 vCPUs (AMD EPYC, Intel Xeon).", "relaxation of the lowest candidates by B3LYP-D4 in C-PCM water, in PySCF, 7 runs (29 atoms): 527 to 1,034 s each on 16 vCPUs (AMD EPYC, Intel Xeon).", "vibrations by B3LYP-D4 in C-PCM water, in PySCF, 12 runs (29 atoms): 923 to 1,532 s each on 32 vCPUs (AMD EPYC, Intel Xeon).", "def2-TZVPD single points in PySCF, in four functionals in SMD water, and in ωB97M-V also in C-PCM and a vacuum, 16 runs (29 atoms): 634 to 1,116 s each on 8 vCPUs (AMD EPYC, Intel Xeon).", "search by a learned potential (OrbMol-v2) plus a model of solvation, 4 runs (12 to 17 atoms): 23 to 333 s each on 16 vCPUs (AMD EPYC).", "relaxation of the lowest candidates by B3LYP-D4 in C-PCM water, in PySCF (17 atoms): 269 s on 8 vCPUs (Intel Xeon).", "vibrations by B3LYP-D4 in C-PCM water, in PySCF, 2 runs (14 to 17 atoms): 206 to 373 s each on 16 vCPUs (AMD EPYC, Intel Xeon).", "relaxation of the lowest candidates by B3LYP-D4 in C-PCM water, in PySCF, 7 runs (2 to 14 atoms): 12 to 130 s each on 4 vCPUs (AMD EPYC, Intel Xeon).", "vibrations by B3LYP-D4 in C-PCM water, in PySCF, 5 runs (2 to 12 atoms): 7 to 189 s each on 4 vCPUs (AMD EPYC, Intel Xeon).", "def2-TZVPD single points in PySCF, in four functionals in SMD water, and in ωB97M-V also in C-PCM and a vacuum, 6 runs (2 to 17 atoms): 11 to 375 s each on 4 vCPUs (AMD EPYC, Intel Xeon).", "search by a learned potential (OrbMol-v2) plus a model of solvation, 2 runs (2 to 5 atoms): 11 to 22 s each on 4 vCPUs (AMD EPYC, Intel Xeon)."]}